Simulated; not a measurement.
{"formula": "BaAsF", "space_group": "C2/m", "property": "band gap", "method": {"name": "HSE06, without phonons or spin–orbit coupling", "program": "dft", "known_error": "In our tests HSE06 closed several narrow gaps, of up to 0.3 eV, and an optical one of 0.75 eV. A zero can also be false where the real crystal has a lower symmetry."}, "notes": ["The calculation keeps the crystal's symmetry, so it could miss a gap that needs orbitals or charges to order, or atoms to pair."], "caution": "The crystal's structure or ground state is in some doubt; see the notes after the results.", "structure": {"cell": {"a": 7.677, "b": 4.525, "c": 8.737, "beta": 106.43}, "sites": [["Ba", "4i", 0.0987, 0, 0.2883], ["As", "4i", 0.3507, 0, 0.0273], ["F", "4i", 0.2, 0, 0.5995]], "relaxed_in": "r²SCAN+rVV10", "starting_structure": "a calculated one from the Alexandria database"}, "values": {"band_gap_eV": 0.0}, "ground_state": {"method": "r²SCAN+rVV10", "program": "dft", "energy_above_hull_meV_per_atom": 118, "band_gap_eV": 0.0, "magnetic_order": "none"}, "notes_on_the_results": {"notes": ["The remaining notes are on the crystal's structure and ground state.", "The crystal lies 118 meV per atom above another structure of this formula, one from Alexandria in space group Cmcm."]}, "run_times": {"this_property": ["HSE06 single point with band energies (6 atoms, 100 k-points, bands at 6 k-points): 17 s on 16 vCPUs (AMD EPYC)."]}}